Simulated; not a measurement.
{"formula": "ScS", "space_group": "Fm-3m", "property": "Bader charges", "method": {"name": "r²SCAN, with Bader's analysis of the density", "program": "our DFT code", "known_error": "In our tests on over 100 crystals, our DFT code's and VASP's mean charges of an element differed by 0.01 e in the median, and by about 0.3 e at most, in perchlorates, where our DFT code's match a calculation with all the electrons."}, "notes": ["A Bader charge is not an oxidation state: in a salt it's usually smaller, and in an alloy it also counts how the atoms share the space.", "Our own script averages the atoms' charges, and gives any maximum of the density on a bond between two like atoms of a non-metal or metalloid to those atoms.", "Electrons between the atoms, as in an electride, count as an atom's unless the density has a maximum there.", "The remaining notes are on the crystal's structure and ground state.", "A real form can lie above another if it is made at high pressure or temperature. DFT can also misrank two forms, as r²SCAN puts rutile above anatase, and hcp Co above bcc."], "caution": "The crystal's structure or ground state is in some doubt; see the notes after the results.", "structure": {"cell": {"a": 5.209}, "sites": [["Sc", "4a", 0, 0, 0], ["S", "4b", 0.5, 0.5, 0.5]], "relaxed_in": "r²SCAN", "starting_structure": "a calculated one from the Materials Project"}, "values": {"mean_charges_e": {"Sc": 1.63, "S": -1.63}, "mean_basin_volumes_Å3": {"Sc": 10.7, "S": 24.6}}, "ground_state": {"method": "r²SCAN", "program": "our DFT code", "energy_above_hull_meV_per_atom": 16, "magnetic_order": "none"}, "notes_on_the_results": {"notes": ["The remaining notes are on the crystal's structure and ground state.", "The crystal lies 16 meV per atom above another structure of this formula, one built by analogy with a form of ScTe, in space group P6_3/mmc."]}, "run_times": {"this_property": ["Our DFT code, r²SCAN single point with Bader charges (2 atoms, 18×18×18 k-mesh): 2 s on 4 vCPUs (AMD EPYC)."]}}